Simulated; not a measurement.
{"formula": "InGaVF6", "space_group": "P312", "property": "dielectric response", "method": {"name": "r²SCAN+U (U = 1 eV on V) finite displacements for the vibrations and the Born charges, by forces and Berry phases, and HSE06 perturbation theory for the electronic permittivity, at 0 K, in its magnetic order and averaged over that order's domains", "program": "dft", "known_error": "In our tests of this method on magnetic insulators in which HSE06 gave a value, most of them with a U, the electronic permittivity was typically 5% from the measured one (12 crystals, whose mean errors reached 10%), and the static one typically 7% (15, many measured at room temperature, whose mean errors reached 21%)."}, "notes": ["Perturbation theory here doesn't take r²SCAN with spin, so the electronic permittivity is HSE06's, on the same structure.", "The indices and the reflectance, at normal incidence, hold well below the gap and above the vibrations, and the polarisability is by Clausius and Mossotti's relation. A single permittivity is a mean over directions, and the single index and the reflectance follow from the mean electronic permittivity. The principal indices are listed lowest first, and the birefringence is their spread.", "Tensors have x along a and y in the plane of a and b, and a Born tensor is that of the atom at its site's listed position, with a row for each direction of the field.", "The listed frequencies are harmonic, at Γ and transverse, with each degenerate set given once. Stability away from Γ wasn't calculated.", "The static permittivity is for a cell that keeps its shape, so it leaves out any part from a piezoelectric strain.", "The remaining notes are on the crystal's structure and ground state.", "In our tests on five chlorides and bromides, the gap in r²SCAN with a U was up to 1.5 eV too narrow. We have tested no fluoride, whose gap may be several eV too narrow.", "r²SCAN+U can choose the wrong magnetic order, or give one to a crystal that really has none."], "caution": "The crystal's structure or ground state is in some doubt; see the notes after the results.", "values": {"static_permittivity": 10.9, "electronic_permittivity": 2.46, "ionic_permittivity": 8.4, "refractive_index": 1.57, "principal_refractive_indices": [1.567, 1.569, 1.569], "birefringence": 0.002, "reflectance_below_the_gap": 0.049, "electronic_polarisability_Å3_per_formula_unit": 11.5, "static_permittivity_tensor": [[8.11, 0, 0], [0, 8.11, 0], [0, 0, 16.3]], "electronic_permittivity_tensor": [[2.46, 0, 0], [0, 2.46, 0], [0, 0, 2.46]], "born_charges_e": [{"site": "In", "mean": 1.76, "tensor": [[1.45, 0, 0], [0, 1.45, 0], [0, 0, 2.39]]}, {"site": "Ga", "mean": 3.1, "tensor": [[3.25, 0, 0], [0, 3.25, 0], [0, 0, 2.8]]}, {"site": "V", "mean": 2.05, "tensor": [[2.25, 0, 0], [0, 2.25, 0], [0, 0, 1.65]]}, {"site": "F", "mean": -1.15, "tensor": [[-1.17, -0.08, 0.23], [-0.12, -1.15, -0.46], [0.22, -0.44, -1.14]]}], "infrared_active_frequencies_cm-1": [55, 56, 119, 130, 178, 217, 273, 318, 346, 388, 399, 436, 472], "permittivity_that_each_adds": [2.58, 4.19, 0.07, 0.0, 0.0, 0.18, 0.06, 0.18, 0.0, 0.63, 0.19, 0.18, 0.14], "other_optical_frequencies_cm-1": [198, 411, 504], "highest_polar_longitudinal_frequency_cm-1": 520}, "structure": {"cell": {"a": 5.356, "c": 5.915}, "sites": [["In", "1a", 0, 0, 0], ["Ga", "1d", "1/3", "2/3", 0.5], ["V", "1f", "2/3", "1/3", 0.5], ["F", "6l", 0.0262, 0.384, 0.3212]], "relaxed_in": "r²SCAN+U (U = 1 eV on V)", "starting_structure": "a calculated one from the Alexandria database"}, "ground_state": {"method": "r²SCAN+U", "program": "dft", "energy_above_hull_meV_per_atom": 40, "magnetic_order": "antiferromagnetic", "kind_of_order_is_decided_in_this_method": false}, "notes_on_the_results": {"notes": ["Of the 8.40 that the ions add to the mean permittivity, 4.19 comes from the vibration at 56 cm⁻¹ (kinetic energy 66% In and 23% F) and 2.58 from that at 55 cm⁻¹ (67% In and 18% F). The polar vibrations' mean frequency, weighted by what each adds and taken over inverse squares, is 62 cm⁻¹.", "The lowest optical vibration's kinetic energy is 67% In and 18% F, and the highest one's 100% F.", "For comparison, the crystal was relaxed again and calculated wholly in PBEsol, with a U of 2.4 eV on V. Its volume there is 0.8% smaller. Its gap on the k-mesh is then 2.01 eV. That gives a mean electronic permittivity of 2.72 and a static one of 9.98, with the lowest vibration at 58 cm⁻¹. That relaxation, and any run in PBEsol with phonons or Berry phases, count in this record's times, but not in its values.", "The remaining notes are on the crystal's structure and ground state.", "The magnetic order is undecided, since the lowest states are too close to rank with confidence.", "The gap depends on the order: in r²SCAN+U and on the same k-points, another state, with a net moment of 3.0 μB per formula unit, has a gap that is 0.07 eV narrower."]}, "run_times": {"this_property": ["r²SCAN+U finite-difference Γ-point phonons with their ground state (18 atoms, 45 k-points, spin-polarised): 4.1 min on 16 vCPUs (AMD EPYC).", "r²SCAN+U single point with Berry-phase polarisation, 28 runs (18 atoms, 6×6×6 k-mesh, spin-polarised): 25 to 86 s each on 16 vCPUs, summing to 29 min.", "HSE06 single point (18 atoms, 18 k-points, spin-polarised): 36 s on 16 vCPUs (AMD EPYC).", "HSE06 DFPT permittivity and Born charges with their ground state (18 atoms, 18 k-points, further k-points of its own for the field's response, spin-polarised): 2.8 min on 32 vCPUs (AMD EPYC).", "PBEsol+U single point (18 atoms, 36 k-points, spin-polarised): 15 s on 4 vCPUs (AMD EPYC).", "PBEsol+U relaxation, 2 runs (18 atoms, spin-polarised): 19 s (36 k-points, 6 steps) and 21 s (147 k-points, 2 steps) on 16 vCPUs (AMD EPYC).", "PBEsol+U single point with band energies, 2 runs (18 atoms, 147 k-points, spin-polarised): 26 s (bands at 15 k-points) and 34 s (bands at 80 k-points) on 16 vCPUs (AMD EPYC).", "PBEsol+U DFPT Γ-point phonons, permittivity and Born charges with their ground state (18 atoms, 45 k-points, further k-points of its own for the field's response, spin-polarised): 2.3 min on 16 vCPUs (AMD EPYC).", "Together these used 12 vCPU-hours."]}}